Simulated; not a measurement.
{"formula": "Ba2Mg6ZnAl", "space_group": "R-3m", "property": "orbital make-up of the electronic states", "method": {"name": "r²SCAN, with Löwdin's projections of the states", "program": "our DFT code", "known_error": "In our tests on 61 crystals, our DFT code and VASP agreed within 0.05 eV on a centre and 1 point on a share nine times in ten, but another choice of orbitals often changes a share by 10 to 60% of itself, and typically moves a centre by 0.1 eV, or by 0.3 for an early metal's d and 0.7 for a metal's p."}, "notes": ["Our DFT code projects the states on free atoms' orbitals, made orthogonal by Löwdin's method, and our own script averages over energy, so counts and shares are approximate.", "A shell's centre is the mean energy of the middle 80% of its filled states, over all its element's atoms, and its marks are the means around their 10% and 90% points. Its count includes its share of the bonds, so a formally empty shell has one too.", "In our tests against measurement (in arXiv:1505.05245 and arXiv:2007.11150), r²SCAN put the d states of Zn and Cd 1.6 to 3.2 eV too high.", "Energies are from the Fermi level, and states are counted down to −17 eV. A shell may have gaps between its marks, so its centre is a mean and needn't be a level. Weight in a distant band can pull a mark far out, and the centre too.", "Densities of states are of both spins, and are converged to about 5%, except beside narrow peaks and in dips. Those at the Fermi level are averaged over about 0.1 eV, so beside a steep edge they take in its tail.", "The empty d shell of Ba is projected on for the shares, and not for the counts.", "The d shell of Ba is wide enough to take in part of the neighbours' states, so its weight at the Fermi level can be too high.", "These states are calculated without spin–orbit coupling, which would split Ba 5p."], "caution": "Some of these results are doubtful; see the notes after them.", "structure": {"cell": {"a": 7.254, "c": 19.267}, "sites": [["Ba", "6c", 0, 0, 0.2084], ["Mg", "18h", 0.1393, 0.8607, 0.617], ["Zn", "3a", 0, 0, 0], ["Al", "3b", 0, 0, 0.5]], "relaxed_in": "r²SCAN", "starting_structure": "a calculated one from the Alexandria database"}, "values": {"filled_shells": {"Ba 5p": {"electrons_per_atom": 6.0, "centre_eV": -14.4, "lower_mark_eV": -14.5, "upper_mark_eV": -14.3}, "Zn 3d": {"electrons_per_atom": 10.0, "centre_eV": -7.6, "lower_mark_eV": -7.7, "upper_mark_eV": -7.5}, "Al 3p": {"electrons_per_atom": 3.9, "centre_eV": -1.85, "lower_mark_eV": -3.9, "upper_mark_eV": -0.6}}, "states_at_the_fermi_level_per_eV_per_atom": 0.42, "mean_states_per_eV_per_atom_in_ranges_from_the_fermi_level": {"−1.5 to 0 eV": 0.49, "−0.3 to 0 eV": 0.44, "0 to 0.3 eV": 0.39, "0 to 1.5 eV": 0.53}, "shares_at_the_fermi_level_percent": {"Ba 5d": 35, "Al 3p": 9, "the rest": 56}, "states_at_the_fermi_level_per_eV_per_atom_of_its_element": {"Ba 5d": 0.73, "Zn 3d": 0.004, "Al 3p": 0.39}}, "ground_state": {"method": "r²SCAN", "program": "our DFT code", "energy_above_hull_meV_per_atom": 71, "magnetic_order": "none"}, "notes_on_the_results": {"notes": ["Within 1.5 eV of the Fermi level the density of states, per eV and atom and averaged over about 0.1 eV, is highest (0.81) at +1.25 eV. Within 1.5 eV of the Fermi level it is lowest (0.33) at +0.40 eV.", "The rest of the states lies in shells that aren't named, such as most elements' outer s, or in no orbital, as between the atoms. At the Fermi level it is so large that the named shells are a poor description. Most metals' empty p shells aren't projected on, so their neighbours' counts and shares take in part of that weight."]}, "run_times": {"this_property": ["Our DFT code, r²SCAN single point with density of states, 2 runs (10 atoms, 6×6×6 k-mesh, 11×11×11 k-mesh for the density of states): 9 s each on 16 vCPUs (AMD EPYC).", "Of these, the runs added for the analysis of the shells (methods run: r²SCAN) used 2.4 vCPU-minutes.", "Of these, the runs added for the analysis of the Fermi level (methods run: r²SCAN) used 2.4 vCPU-minutes.", "A calculation may also rest on runs that weren't added for it."]}}